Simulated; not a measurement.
{"formula": "Li5CrF8", "space_group": "Cmmm", "property": "relaxed structure and formation energy", "method": {"name": "r²SCAN+U (U = 1 eV on Cr)", "program": "dft", "known_error": "On oxides and halides with a U in our tests, it missed measured formation enthalpies by 0.03 eV per atom and volumes by 1% on average. Its competing phases and elements may have used any of our builds. Put on one zero, their energies agreed within 0.13 meV per atom in nine of ten, but about one magnetic run in fifty ended in another state."}, "notes": ["A learned potential took the relaxation's first steps, and DFT finished it. No distortion of lower symmetry was looked for, except any that an order of spins or orbitals brings, so the crystal may be unstable against one.", "The hull is built from a list of measured and predicted phases of these elements, in the same method. Most of those were relaxed by a learned potential and then loosely by DFT, which in a few left the potential's cell as it was.", "The energies of the metals with a U, and of O₂, F₂ and Cl₂, each have a shift that is fitted to measured formation enthalpies.", "In our tests on fluorides of Cr and Co, the method favoured the metal's higher valence by about 0.2 eV per metal atom, which bears on the energy above the hull.", "A label such as Li1 counts that element's sites, in the structure's order.", "The formation energy is relative to bcc Li, Cr's fitted energy and F₂'s fitted energy.", "Our list of phases has no other structure of this formula, so none was compared.", "In our tests on five chlorides and bromides, the gap in r²SCAN with a U was up to 1.5 eV too narrow. We have tested no fluoride, whose gap may be several eV too narrow.", "r²SCAN+U can choose the wrong magnetic order, or give one to a crystal that really has none."], "caution": "Some of these results are doubtful; see the notes after them.", "values": {"formation_energy_eV_per_atom": -3.121, "energy_above_hull_meV_per_atom": 41, "band_gap_eV": 4.27, "gap_is_direct": false, "least_direct_gap_eV": 4.32, "density_g_per_cm3": 2.9, "volume_Å3_per_atom": 9.77, "magnetic_order": "ferromagnetic", "kind_of_order_is_decided_in_this_method": false, "net_moment_μB_per_formula_unit": 3.0, "dimensions_of_bonding": 3, "is_polar": false, "nearest_neighbours_Å": {"Cr–F": 1.9, "Li–F": 1.92}, "neighbours": {"Li1": "6 F (2 at 1.92 and 4 at 2.00 Å) [LiF₆ octahedron, angles 80 to 100°]", "Li2": "6 F (2 at 1.95, 2 at 2.06 and 2 at 2.15 Å) [LiF₆ octahedron, uneven bonds, angles 79 to 101°]", "Cr": "6 F (4 at 1.90 and 2 at 1.91 Å) [CrF₆ octahedron, angles 85 to 95°]", "F1": "5 Li (1 at 1.92 and 4 at 1.95 Å)", "F2": "1 Cr at 1.91 Å and 4 Li at 2.15 Å", "F3": "1 Cr at 1.90 Å and 3 Li (1 at 2.00 and 2 at 2.06 Å)"}, "shortest_distances_of_other_pairs_Å": {"Li–Li": 2.64, "Li–Cr": 2.92}, "lowest_mixture_of_other_formulas": [{"formula": "Li3CrF6", "space_group": "C2/c", "share_of_atoms": 0.714, "formation_energy_eV_per_atom": -3.155, "structure_is_from": "the Materials Project"}, {"formula": "LiF", "space_group": "Fm-3m", "share_of_atoms": 0.286, "formation_energy_eV_per_atom": -3.182, "structure_is_from": "the Materials Project"}], "energy_above_that_mixture_meV_per_atom": 41}, "structure": {"cell": {"a": 5.707, "b": 8.192, "c": 5.849}, "sites": [["Li", "2a", 0, 0, 0], ["Li", "8m", 0.25, 0.25, 0.2253], ["Cr", "2d", 0, 0, 0.5], ["F", "4i", 0, 0.2342, 0], ["F", "4j", 0, 0.2329, 0.5], ["F", "8o", 0.2258, 0, 0.2608]], "relaxed_in": "r²SCAN+U (U = 1 eV on Cr)", "before_relaxation": {"source": "a calculated one from the Open Quantum Materials Database", "space_group": "Cmmm", "cell": {"a": 5.532, "b": 8.003, "c": 5.725}, "sites": [["Li", "2a", 0, 0, 0], ["Li", "8m", 0.25, 0.25, 0.2292], ["Cr", "2d", 0, 0, 0.5], ["F", "4i", 0, 0.2379, 0], ["F", "4j", 0, 0.2398, 0.5], ["F", "8o", 0.2362, 0, 0.2587]]}}, "notes_on_the_results": {"notes": ["Another state ties with parallel spins, which are shown by convention.", "The lowest orders that were compared lie within 1 meV per magnetic atom of each other, so in this method the crystal would order only below about 10 K, if at all, unless other pairs of spins couple more strongly.", "Through its 6 F, Li1 shares edges with 8 Li and 2 Cr. Through its 6 F, Li2 shares edges with 6 Li and 2 Cr, and corners with 6 Li (Li–F–Li 166 to 173°). Through its 6 F, Cr shares edges with 10 Li.", "The relaxed crystal is itself among the listed phases, one from OQMD.", "The magnetic order is undecided, since the lowest states are too close to rank with confidence.", "The gap depends on the order: in r²SCAN+U and on the same k-points, another state, with opposed spins and no net moment, has a gap that is 0.07 eV wider.", "Occupations of the d shells' natural orbitals, out of 1 for each spin, with U = 1 eV on Cr: Cr, majority 0.98 × 3, 0.25 × 2 and minority 0.21, 0.20, 0.09 × 3.", "The band gap is indirect, from the zone-boundary point k = (0.5, 0.5, 0.5) to the zone-boundary point k = (0, 1, 0). Both edges of the gap belong to the majority spin. The least direct gap within one spin lies at the zone-boundary point k = (0.5, 0.5, 0.5). Here k is in the reciprocal axes of the conventional cell."]}, "run_times": {"relaxation_and_ground_state": ["The learned potential PET-OMat, first guess at the structure, which DFT may not use (14 atoms): 12 s on 4 vCPUs (AMD EPYC).", "r²SCAN+U single point, 9 runs (spin-polarised): from 7 s (14 atoms, 48 k-points, light settings) to 34 s (28 atoms, 24 k-points, light settings) on 4 vCPUs (Intel Xeon), summing to 2.1 min.", "r²SCAN+U single point, 3 runs (spin-polarised): from 12 s (14 atoms, 300 k-points) to 23 s (28 atoms, 180 k-points) on 16 vCPUs (Intel Xeon), summing to 49 s.", "r²SCAN+U relaxation (14 atoms, 60 k-points, spin-polarised, 7 steps): 10 s on 16 vCPUs (Intel Xeon).", "r²SCAN+U single point (14 atoms, 48 k-points, light settings): 12 s on 4 vCPUs (Intel Xeon).", "r²SCAN+U single point with band energies, 2 runs (14 atoms, 360 k-points, spin-polarised): 14 s (bands at 22 k-points) and 19 s (bands at 79 k-points) on 16 vCPUs (Intel Xeon).", "Together these used 34 vCPU-minutes."]}}